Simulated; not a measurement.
{"formula": "Ba3LaIrO6", "space_group": "R-3c", "property": "shifts of the vibrations at Γ with pressure", "method": {"name": "harmonic modes at Γ, from force constants by perturbation theory in r²SCAN, in cells with 2% less and more volume, with the shape and atoms relaxed", "program": "The DFT code, with our own scripts for the modes and their slopes", "known_error": "In our tests on 14 insulators without moments, half of 62 measured slopes, all under 10 cm⁻¹ per GPa, were met within 0.4, and nine in ten within 1.1."}, "notes": ["A Grüneisen parameter is −d ln ν/d ln V, and a slope is that times the frequency over the bulk modulus, both at zero pressure and 0 K.", "In our tests, two codes' Grüneisen parameters differed by up to 0.15 for lines above 170 cm⁻¹, and mostly by up to 0.4 for those from 90 to 150, and none under 90 was compared. For a line near 90 cm⁻¹ that pressure softens fast, they were −5.9 and −4.4.", "Polar modes are taken at their transverse frequencies.", "The values leave out spin–orbit coupling.", "The remaining notes are on the crystal's structure and ground state.", "In our tests on compounds of Rh, Ir, Pd, Pt or Au with oxygen or a halogen, the gap in r²SCAN was typically 30 to 50% narrower than HSE06's, which may itself be too wide.", "With spin–orbit coupling a gap in r²SCAN is usually too narrow, so it needn't be nearer the real one than the gap without."], "values": {"highest_mode_slope_cm-1_per_GPa": 4.9, "highest_mode_gruneisen_parameter": 0.96, "least_gruneisen_parameter_of_modes_from_50_cm-1": 0.4, "modes": [{"frequency_cm-1": 76, "symmetry": "Eg", "allowed_in": "Raman", "gruneisen_parameter": 1.9, "slope_cm-1_per_GPa": 1.4, "kinetic_energy_and_motion": "Ba 56%, La 39%"}, {"frequency_cm-1": 85, "symmetry": "A2u", "allowed_in": "infrared", "gruneisen_parameter": 4.0, "slope_cm-1_per_GPa": 3.3, "kinetic_energy_and_motion": "Ba 87%"}, {"frequency_cm-1": 86, "symmetry": "A2g", "allowed_in": "neither Raman nor infrared", "gruneisen_parameter": 2.3, "slope_cm-1_per_GPa": 1.9, "kinetic_energy_and_motion": "Ba 94%"}, {"frequency_cm-1": 87, "symmetry": "Eg", "allowed_in": "Raman", "gruneisen_parameter": 1.4, "slope_cm-1_per_GPa": 1.2, "kinetic_energy_and_motion": "Ba 82%"}, {"frequency_cm-1": 87, "symmetry": "A1g", "allowed_in": "Raman", "gruneisen_parameter": 2.6, "slope_cm-1_per_GPa": 2.2, "kinetic_energy_and_motion": "Ba 99%"}, {"frequency_cm-1": 90, "symmetry": "Eu", "allowed_in": "infrared", "gruneisen_parameter": 1.8, "slope_cm-1_per_GPa": 1.6, "kinetic_energy_and_motion": "Ba 96%"}, {"frequency_cm-1": 99, "symmetry": "A2u", "allowed_in": "infrared", "gruneisen_parameter": 2.0, "slope_cm-1_per_GPa": 1.9, "kinetic_energy_and_motion": "Ba 61%, Ir 24%"}, {"frequency_cm-1": 106, "symmetry": "Eu", "allowed_in": "infrared", "gruneisen_parameter": 1.3, "slope_cm-1_per_GPa": 1.3, "kinetic_energy_and_motion": "Ir 70%, O 17%; shifts IrO₆ groups"}, {"frequency_cm-1": 108, "symmetry": "A2g", "allowed_in": "neither Raman nor infrared", "gruneisen_parameter": 1.8, "slope_cm-1_per_GPa": 1.9, "kinetic_energy_and_motion": "Ba 75%, La 20%"}, {"frequency_cm-1": 111, "symmetry": "Eu", "allowed_in": "infrared", "gruneisen_parameter": 2.5, "slope_cm-1_per_GPa": 2.7, "kinetic_energy_and_motion": "Ir 53%, Ba 29%; shifts IrO₆ groups"}, {"frequency_cm-1": 120, "symmetry": "Eg", "allowed_in": "Raman", "gruneisen_parameter": 2.2, "slope_cm-1_per_GPa": 2.6, "kinetic_energy_and_motion": "Ba 92%"}, {"frequency_cm-1": 128, "symmetry": "A1u", "allowed_in": "neither Raman nor infrared", "gruneisen_parameter": 1.8, "slope_cm-1_per_GPa": 2.3, "kinetic_energy_and_motion": "Ba 99%"}, {"frequency_cm-1": 132, "symmetry": "Eu", "allowed_in": "infrared", "gruneisen_parameter": 2.4, "slope_cm-1_per_GPa": 3.1, "kinetic_energy_and_motion": "Ba 80%"}, {"frequency_cm-1": 145, "symmetry": "Eu", "allowed_in": "infrared", "gruneisen_parameter": 0.4, "slope_cm-1_per_GPa": 0.5, "kinetic_energy_and_motion": "La 62%, Ba 33%"}, {"frequency_cm-1": 151, "symmetry": "A1u", "allowed_in": "neither Raman nor infrared", "gruneisen_parameter": 0.9, "slope_cm-1_per_GPa": 1.3, "kinetic_energy_and_motion": "Ir 86%; shifts IrO₆ groups"}, {"frequency_cm-1": 158, "symmetry": "Eg", "allowed_in": "Raman", "gruneisen_parameter": 1.3, "slope_cm-1_per_GPa": 2.0, "kinetic_energy_and_motion": "Ba 69%, La 24%"}, {"frequency_cm-1": 174, "symmetry": "A2g", "allowed_in": "neither Raman nor infrared", "gruneisen_parameter": 2.11, "slope_cm-1_per_GPa": 3.5, "kinetic_energy_and_motion": "La 48%, O 36%, Ba 17%"}, {"frequency_cm-1": 180, "symmetry": "A2u", "allowed_in": "infrared", "gruneisen_parameter": 1.17, "slope_cm-1_per_GPa": 2.0, "kinetic_energy_and_motion": "La 56%, Ir 29%"}, {"frequency_cm-1": 190, "symmetry": "A2g", "allowed_in": "neither Raman nor infrared", "gruneisen_parameter": 1.98, "slope_cm-1_per_GPa": 3.7, "kinetic_energy_and_motion": "O 74%; turns IrO₆ groups"}, {"frequency_cm-1": 202, "symmetry": "A1g", "allowed_in": "Raman", "gruneisen_parameter": 2.83, "slope_cm-1_per_GPa": 5.5, "kinetic_energy_and_motion": "O 99%; turns IrO₆ groups"}, {"frequency_cm-1": 220, "symmetry": "Eg", "allowed_in": "Raman", "gruneisen_parameter": 1.6, "slope_cm-1_per_GPa": 3.4, "kinetic_energy_and_motion": "O 98%"}, {"frequency_cm-1": 247, "symmetry": "A2u", "allowed_in": "infrared", "gruneisen_parameter": 1.59, "slope_cm-1_per_GPa": 3.8, "kinetic_energy_and_motion": "O 99%; bends IrO₆ groups"}, {"frequency_cm-1": 269, "symmetry": "Eg", "allowed_in": "Raman", "gruneisen_parameter": 1.45, "slope_cm-1_per_GPa": 3.8, "kinetic_energy_and_motion": "O 95%; turns IrO₆ groups"}, {"frequency_cm-1": 271, "symmetry": "Eu", "allowed_in": "infrared", "gruneisen_parameter": 1.19, "slope_cm-1_per_GPa": 3.1, "kinetic_energy_and_motion": "O 92%; bends IrO₆ groups"}, {"frequency_cm-1": 273, "symmetry": "A1u", "allowed_in": "neither Raman nor infrared", "gruneisen_parameter": 1.47, "slope_cm-1_per_GPa": 3.9, "kinetic_energy_and_motion": "O 100%; bends IrO₆ groups"}, {"frequency_cm-1": 298, "symmetry": "Eu", "allowed_in": "infrared", "gruneisen_parameter": 1.24, "slope_cm-1_per_GPa": 3.6, "kinetic_energy_and_motion": "O 91%; bends IrO₆ groups"}, {"frequency_cm-1": 314, "symmetry": "Eg", "allowed_in": "Raman", "gruneisen_parameter": 1.46, "slope_cm-1_per_GPa": 4.5, "kinetic_energy_and_motion": "O 90%; stretches La–O"}, {"frequency_cm-1": 339, "symmetry": "Eu", "allowed_in": "infrared", "gruneisen_parameter": 1.5, "slope_cm-1_per_GPa": 4.9, "kinetic_energy_and_motion": "O 94%; bends IrO₆ groups"}, {"frequency_cm-1": 348, "symmetry": "A2g", "allowed_in": "neither Raman nor infrared", "gruneisen_parameter": 1.25, "slope_cm-1_per_GPa": 4.2, "kinetic_energy_and_motion": "O 85%; bends IrO₆ groups"}, {"frequency_cm-1": 349, "symmetry": "Eg", "allowed_in": "Raman", "gruneisen_parameter": 1.31, "slope_cm-1_per_GPa": 4.4, "kinetic_energy_and_motion": "O 99%; bends IrO₆ groups"}, {"frequency_cm-1": 355, "symmetry": "A2u", "allowed_in": "infrared", "gruneisen_parameter": 1.43, "slope_cm-1_per_GPa": 4.9, "kinetic_energy_and_motion": "O 82%, Ir 16%; bends IrO₆ groups"}, {"frequency_cm-1": 357, "symmetry": "Eu", "allowed_in": "infrared", "gruneisen_parameter": 1.41, "slope_cm-1_per_GPa": 4.9, "kinetic_energy_and_motion": "O 97%; bends IrO₆ groups"}, {"frequency_cm-1": 395, "symmetry": "A2u", "allowed_in": "infrared", "gruneisen_parameter": 1.45, "slope_cm-1_per_GPa": 5.5, "kinetic_energy_and_motion": "O 90%; stretches Ir–O antisymmetrically"}, {"frequency_cm-1": 409, "symmetry": "A1u", "allowed_in": "neither Raman nor infrared", "gruneisen_parameter": 1.29, "slope_cm-1_per_GPa": 5.1, "kinetic_energy_and_motion": "O 87%; stretches Ir–O antisymmetrically"}, {"frequency_cm-1": 423, "symmetry": "Eu", "allowed_in": "infrared", "gruneisen_parameter": 1.25, "slope_cm-1_per_GPa": 5.1, "kinetic_energy_and_motion": "O 86%; stretches Ir–O antisymmetrically"}, {"frequency_cm-1": 443, "symmetry": "A1g", "allowed_in": "Raman", "gruneisen_parameter": 0.96, "slope_cm-1_per_GPa": 4.1, "kinetic_energy_and_motion": "O 100%; bends IrO₆ groups"}, {"frequency_cm-1": 463, "symmetry": "Eu", "allowed_in": "infrared", "gruneisen_parameter": 1.14, "slope_cm-1_per_GPa": 5.1, "kinetic_energy_and_motion": "O 91%; stretches Ir–O antisymmetrically"}, {"frequency_cm-1": 469, "symmetry": "Eg", "allowed_in": "Raman", "gruneisen_parameter": 1.15, "slope_cm-1_per_GPa": 5.2, "kinetic_energy_and_motion": "O 100%; stretches Ir–O antisymmetrically"}, {"frequency_cm-1": 482, "symmetry": "Eg", "allowed_in": "Raman", "gruneisen_parameter": 1.06, "slope_cm-1_per_GPa": 5.0, "kinetic_energy_and_motion": "O 100%; stretches Ir–O antisymmetrically"}, {"frequency_cm-1": 491, "symmetry": "A1u", "allowed_in": "neither Raman nor infrared", "gruneisen_parameter": 0.97, "slope_cm-1_per_GPa": 4.6, "kinetic_energy_and_motion": "O 100%; bends IrO₆ groups"}, {"frequency_cm-1": 498, "symmetry": "A2g", "allowed_in": "neither Raman nor infrared", "gruneisen_parameter": 1.02, "slope_cm-1_per_GPa": 4.9, "kinetic_energy_and_motion": "O 100%; stretches Ir–O symmetrically"}, {"frequency_cm-1": 525, "symmetry": "A1g", "allowed_in": "Raman", "gruneisen_parameter": 0.96, "slope_cm-1_per_GPa": 4.9, "kinetic_energy_and_motion": "O 100%; stretches Ir–O symmetrically"}], "bulk_modulus_GPa": 103, "percent_change_of_axes_for_1_percent_of_volume": {"a": 0.39, "c": 0.23}}, "structure": {"cell": {"a": 10.362, "c": 11.957}, "sites": [["Ba", "18e", 0.3686, 0, 0.25], ["La", "6a", 0, 0, 0.25], ["Ir", "6b", 0, 0, 0], ["O", "36f", 0.0203, 0.174, 0.3932]], "relaxed_in": "r²SCAN", "starting_structure": "a guess, made by putting other elements into another crystal's structure, and relaxing or resizing it with learned potentials"}, "ground_state": {"method": "r²SCAN", "program": "dft", "energy_above_hull_meV_per_atom": 0, "magnetic_order": "none"}, "notes_on_the_results": {"notes": ["A separate calculation of its harmonic spectrum, by frozen waves, found no imaginary mode at its own wavevectors."]}, "run_times": {"this_property": ["r²SCAN relaxation in a fixed cell, 5 runs (22 atoms, 112 k-points): from 12 s (2 steps) to 17 s (3 steps) on 16 vCPUs (AMD EPYC), summing to 76 s.", "r²SCAN DFPT Γ-point phonons with their ground state, 3 runs (22 atoms, 54 k-points): 63 to 96 s each on 16 vCPUs (Intel Xeon), summing to 4.1 min.", "Together these used 86 vCPU-minutes."]}}